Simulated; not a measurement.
{"formula": "Sn3Bi8", "space_group": "P-1", "property": "electric field gradients and quadrupole couplings", "method": {"name": "r²SCAN+rVV10", "program": "dft", "known_error": "In our tests on 74 crystals, 83 quadrupole couplings of various elements lay typically 10% from the measured ones, and within 25% four times in five, though small ones can be far off."}, "notes": ["The gradients are for atoms at rest. Vzz is the tensor's principal value of largest size. A coupling is the size of eQVzz/h, for the isotope's tabulated quadrupole moment Q (Stone, IAEA, INDC(NDS)-0833, 2021, and for Bi arXiv:2503.19488). A site's number counts its element's sites in the structure's order. The gradients are calculated with harder PAW data than usual, which can change the gradients at elements other than Bi by about a tenth.", "Spin–orbit coupling is left out, which can move the gradients at and beside Sn and Bi. In our tests it moved some heavy elements' by next to nothing, and Bi's in Bi₂Se₃ by over half."], "caution": "Some of these results are doubtful; see the notes after them.", "structure": {"cell": {"a": 4.634, "b": 6.994, "c": 12.522, "alpha": 75.1, "beta": 85.89, "gamma": 62.64}, "sites": [["Sn", "1a", 0, 0, 0], ["Sn", "2i", 0.323, 0.2246, 0.0991], ["Bi", "2i", 0.0539, 0.1206, 0.3441], ["Bi", "2i", -0.1274, 0.7889, 0.2695], ["Bi", "2i", 0.4631, 0.4482, 0.8475], ["Bi", "2i", 0.4222, 0.318, 0.4785]], "relaxed_in": "r²SCAN+rVV10", "starting_structure": "a calculated one from the Alexandria database"}, "values": {"sites": {"Sn1": {"Vzz_1e21_V_per_m2": 7.28, "asymmetry": 0.5}, "Sn2": {"Vzz_1e21_V_per_m2": -10.4, "asymmetry": 0.24}, "Bi1": {"Vzz_1e21_V_per_m2": 11.7, "asymmetry": 0.77, "Vzz_axis": "at 85° to its shortest bond (to Bi)", "isotope": "209Bi", "quadrupole_coupling_size_MHz": 120, "highest_NQR_line_MHz": 18.9}, "Bi2": {"Vzz_1e21_V_per_m2": -17.0, "asymmetry": 0.88, "Vzz_axis": "towards a neighbouring Bi", "isotope": "209Bi", "quadrupole_coupling_size_MHz": 173, "highest_NQR_line_MHz": 26.9}, "Bi3": {"Vzz_1e21_V_per_m2": -16.8, "asymmetry": 0.65, "Vzz_axis": "towards a neighbouring Sn", "isotope": "209Bi", "quadrupole_coupling_size_MHz": 172, "highest_NQR_line_MHz": 27.6}, "Bi4": {"Vzz_1e21_V_per_m2": 10.3, "asymmetry": 0.9, "Vzz_axis": "at 74° to its shortest bond (to Bi)", "isotope": "209Bi", "quadrupole_coupling_size_MHz": 105, "highest_NQR_line_MHz": 16.4}}}, "ground_state": {"method": "r²SCAN+rVV10", "program": "dft", "energy_above_hull_meV_per_atom": 95, "magnetic_order": "none"}, "notes_on_the_results": {"notes": ["At Bi1, a coarser mesh of k-points changes the gradient by 5%.", "At Bi2, a coarser mesh of k-points changes the gradient by 6%.", "At Bi3, a coarser mesh of k-points changes the gradient by 9%.", "At Bi4, a coarser mesh of k-points changes the gradient by 7%.", "By Löwdin's projections, Bi1's p orbital along the axis of Vzz holds 1.00 electrons, and the two across it 1.04 each on average; Bi2's p orbital along the axis of Vzz holds 1.05 electrons, and the two across it 0.99 each on average; Bi3's p orbital along the axis of Vzz holds 1.07 electrons, and the two across it 1.00 each on average. These counts move charge from anions to cations, so they compare only between sites with like neighbours, and to about 0.03 electron. In our tests an imbalance of under 0.2 electron followed the gradient poorly.", "At Sn1 and Sn2, a coarser mesh of k-points may change the gradient by up to a quarter, or by 0.04 × 10²¹ V/m² where it is small.", "Where the asymmetry is near 1, Vzz's sign and axis say little.", "The remaining notes are on the crystal's structure and ground state.", "The crystal's relaxation moved far from the starting structure.", "Started from a learned potential's guess instead, DFT relaxes the crystal into another form, with space group C2/m and 32.42 Å³ per atom, which is 29 meV per atom lower, and which the energy above the hull doesn't count."]}, "run_times": {"this_property": ["r²SCAN+rVV10 single point with electric field gradients, 2 runs (11 atoms, 800 eV cutoff): 2.7 min (288 k-points) and 3.5 min (600 k-points) on 16 vCPUs (Intel Xeon).", "r²SCAN+rVV10 single point (11 atoms, 288 k-points): 36 s on 16 vCPUs (Intel Xeon).", "Together these used 1.8 vCPU-hours."]}}